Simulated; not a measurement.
{"formula": "Sc3N2", "space_group": "R-3m", "property": "magnetic ground state among collinear orders", "method": {"name": "r²SCAN", "program": "dft", "known_error": "On metals with no moment on V to Ni or in an f shell in our tests, it told rightly whether a magnet has a net moment or is an antiferromagnet in 4 of 7, gave moments to 7 of 18 that have no magnetic order, and made weak magnets' moments several times too large. Its competing phases and elements may have used one too. Put on one zero, their energies agreed within 0.13 meV per atom in nine of ten, but about one magnetic run in fifty ended in another state."}, "notes": ["The moments are spins alone, and a site's is that within a sphere whose radius is about 0.4 of its atom's shortest bond.", "A label such as Sc2 counts that element's sites, in the structure's order."], "caution": "Some of these results are doubtful; see the notes after them.", "structure": {"cell": {"a": 3.208, "c": 23.96}, "sites": [["Sc", "3a", 0, 0, 0], ["Sc", "6c", 0, 0, 0.2292], ["N", "6c", 0, 0, 0.3891]], "relaxed_in": "r²SCAN", "starting_structure": "a calculated one, made by putting other elements into a structure from the Materials Project or the Crystallography Open Database and relaxing it with the learned potential PET-OMat"}, "values": {"magnetic_order": "antiferromagnetic", "kind_of_order_is_decided_in_this_method": true, "net_moment_μB_per_formula_unit": 0.0, "site_moments_μB": {"Sc2": [0.12, -0.12]}, "list_of_orders": [{"order": "the ground state's order", "energy_meV_per_magnetic_atom": -36}, {"order": "parallel spins", "energy_meV_per_magnetic_atom": 0}, {"order": "no moments", "energy_meV_per_magnetic_atom": 19.5}]}, "ground_state": {"method": "r²SCAN", "program": "dft", "energy_above_hull_meV_per_atom": 24}, "notes_on_the_results": {"notes": ["By their coarse meshes of k-points, the list's energies can be several meV off.", "Another structure of this formula, one from Alexandria in space group P-3m1, lies 11 meV per atom below the crystal.", "Spins are parallel out to 3.21 Å, and opposed in all of the Sc2–Sc2 pairs at 3.52 Å and in all at 4.77 Å. The spins form alternating (001) layers, 3.0 to 5.0 Å apart. Only some starts reach its moments, and DFT often gives such a metal moments that the real one lacks, so this one's may not be real.", "This is the lowest state found from seven collinear starts. The list's distances and energies, per magnetic atom, are from rougher runs with fewer k-points, on the structure relaxed from parallel spins. With the two compared states relaxed and with the full k-points, this state lies 37 meV per magnetic atom below parallel spins. The atoms that count as magnetic here are 2/3 of the Sc."]}}